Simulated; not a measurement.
{"formula": "Rb10O3Br4", "space_group": "I4/mmm", "property": "spin–orbit splittings at the band edges", "method": {"name": "r²SCAN with spin–orbit coupling", "program": "dft", "known_error": "In our tests on 11 semiconductors with no atom heavier than tellurium, r²SCAN's split-off energies were typically 5% under the measured ones (in Carrier and Wei, arXiv:cond-mat/0403409), while its gaps are usually too narrow, and its spin splittings have had only one test against measurement (Sakano et al., arXiv:1205.3005)."}, "notes": ["The bands, and so the gap, were made self-consistent with spin–orbit coupling, with no atom moved.", "The crystal has an inversion, which with time reversal keeps every level twofold, so no band's spins are split."], "caution": "The crystal's structure or ground state is in some doubt; see the notes after the results.", "structure": {"cell": {"a": 5.411, "c": 38.61}, "sites": [["Rb", "4c", 0, 0.5, 0], ["Rb", "4e", 0, 0, 0.0703], ["Rb", "4e", 0, 0, 0.2094], ["Rb", "8g", 0, 0.5, 0.1384], ["O", "2a", 0, 0, 0], ["O", "4e", 0, 0, 0.1416], ["Br", "4e", 0, 0, 0.2999], ["Br", "4e", 0, 0, 0.4315]], "relaxed_in": "r²SCAN+rVV10", "starting_structure": "a calculated one from the Alexandria database"}, "values": {"r²SCAN_gap_without_the_coupling_eV": 0.91, "r²SCAN_gap_with_the_coupling_eV": 0.91, "valence_top_at": "Γ", "conduction_bottom_at": "Γ", "valence_spin_splitting_meV": 0, "valence_spin_splitting_coefficient_α_eV_Å": 0, "conduction_spin_splitting_meV": 0, "conduction_spin_splitting_coefficient_α_eV_Å": 0}, "ground_state": {"method": "r²SCAN+rVV10", "program": "dft", "energy_above_hull_meV_per_atom": 19, "magnetic_order": "none"}, "notes_on_the_results": {"notes": ["Without the coupling, neither edge is a threefold level that lies clear of the other bands, so no split-off energy is given.", "The remaining notes are on the crystal's structure and ground state.", "At its size, the gap in r²SCAN+rVV10 is typically 20 to 40% too narrow, by our tests, and can be under half the real one."]}, "run_times": {"this_property": ["r²SCAN single point, 2 runs (17 atoms): 20 s (25 k-points) and 31 s (81 k-points) on 4 vCPUs (Intel Xeon).", "r²SCAN single point with band energies (17 atoms, 49 k-points, bands at 33 k-points): 18 s on 16 vCPUs (Intel Xeon).", "r²SCAN single point with band energies, 5 runs (17 atoms, 49 k-points): from 20 s (bands at 4 k-points) to 24 s (bands at 6 k-points) on 4 vCPUs (Intel Xeon), summing to 1.8 min.", "r²SCAN+SOC single point with band energies (17 atoms, 25 k-points, with a search for the band edges over many further k-points): 31 s on 16 vCPUs (Intel Xeon).", "Together these used 24 vCPU-minutes."]}}